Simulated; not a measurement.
{"material": "AlN with Cr on 33.3% of the cation sites, stress-free", "series": ["AlN with 16 X on cation sites, in a cell of 48 formula units, stress-free: the element X changes", "AlN with n Cr on cation sites, in a cell of 48 formula units, stress-free: the number n changes"], "method": "Plane-wave PAW DFT in our DFT code, with static nuclei, in a neutral periodic cell of 48 formula units, Al32Cr16N48. Structures were searched with the learned potential PET-MAD, which also proposed the steps, and relaxed on r²SCAN+rVV10's forces at the k-point (¼, ¼, ¼). Values in r²SCAN, PBEsol and LDA are each relaxed again in that functional, on its own lattice, and HSE06's are single points on the r²SCAN+rVV10 structures. Energies, gaps and charges are taken on four k-points that include Γ, after a search for lower electronic states, which also tries spin in the main method, and in the others if the gap is narrow. A gap is between the last filled and the first empty level there, a defect's included. The smooth cutoff is centred at 570 eV, or 510 eV in HSE06. The cell's size and c/a are free, and it keeps its hexagonal or cubic shape. The cations are in one fixed quasi-random arrangement. The moments of Cr start high and parallel, and there is no Hubbard U. The search for lower states seldom changes that order, though opposed moments can lie lower, and by unlike amounts in different structures. Coordinations are Hoppe's effective ones, with their weighted bond lengths. The layered structure is the wurtzite's own cell, relaxed with each column's mean buckling held at zero, so it needn't be a minimum. Rock salt and zinc blende have a quasi-random arrangement of their own. Two cells' levels are lined up by the mean electrostatic potential at their N atoms. There is no vibrational, surface or interface energy.", "known_errors": ["The checks against measurements give mean differences, for r²SCAN+rVV10 unless another method is named. Our marks were set beforehand. A value's is in brackets, and changes between compositions or stresses have to be within 50% of their size, with 80% going the right way.", "The lattice constant a, against AlScN and GaScN films: 0.8% off on 13 values (mark 1%); the changes are 31% off; 9 of 9 go the right way. This met our marks.", "The ratio c/a, against AlScN, AlBN, GaScN and ZnMgO films: 0.9% off on 20 values (mark 1.5%); the changes are 33% off; 12 of 12 go the right way. This met our marks.", "The HSE06 gap, against AlScN, AlBN, AlYN and ZnMgO films: 12% off on 13 values (mark 10%); the changes are 39% off; 7 of 8 go the right way. This missed our marks.", "The dopant's share past which rock salt is lower than wurtzite, against where it first appears in films: 33% off on 4 values (mark 25%). This missed our marks. It's 49% against 35 to 40% in AlScN, 37% against 58% in ZnMgO, and 19% against 30% in AlCrN.", "Other dopants weren't checked, nor the effects of vacancies or strain.", "VASP's r²SCAN+rVV10 differs by 1% on 7 energies (of 339 meV per formula unit on average).", "In undoped crystals, on 33 energies (of 350 meV per formula unit on average), the differences from the RPA are 3% for r²SCAN+rVV10, 5% for r²SCAN, 9% for PBEsol, 6% for LDA and 4% for HSE06.", "A doped cell's stress-free phases are searched twice, the second time harder. So a lower form may remain.", "Another quasi-random arrangement of the dopants changed 36 energies between phases by 5% on average, and 27 meV per formula unit at most."], "doubts": ["Some of these results are doubtful; see the notes after them."], "lowest_of_these": {"r²SCAN+rVV10": "rock salt", "r²SCAN": "rock salt", "HSE06": "rock salt"}, "phases": {"wurtzite": {"search": "PET-MAD relaxed 51 starts, of which 51 kept this phase, and r²SCAN+rVV10 refined 2.", "r²SCAN+rVV10": {"a_A": 3.176, "c_A": 4.884, "c_over_a": 1.538, "mean_u": 0.3931, "least_and_most_buckling_of_a_column_A": [0.44, 0.56], "volume_per_cation_site_A3": 21.34, "by_element": {"Al": {"coordination": 4.0, "bond_A": 1.887, "bader_charge_e": 2.5}, "Cr": {"coordination": 4.0, "bond_A": 1.958, "bader_charge_e": 1.55}, "N": {"coordination": 3.9, "bond_A": 1.907, "bader_charge_e": -2.18}}, "moment_muB": 48.0}, "r²SCAN": {"a_A": 3.18, "c_A": 4.898}, "LDA": {"a_A": 3.113, "c_A": 4.916}, "gap_eV": {"r²SCAN+rVV10": 0.06, "r²SCAN": 0.06, "LDA": 0.02, "HSE06": 0.74}}, "layered hexagonal (held flat)": {"r²SCAN+rVV10": {"a_A": 3.35, "c_A": 4.124, "c_over_a": 1.231, "mean_u": 0.5, "least_and_most_buckling_of_a_column_A": [0.0, 0.0], "volume_per_cation_site_A3": 20.04, "by_element": {"Al": {"coordination": 4.8, "bond_A": 1.953, "bader_charge_e": 2.52}, "Cr": {"coordination": 4.9, "bond_A": 2.011, "bader_charge_e": 1.58}, "N": {"coordination": 4.8, "bond_A": 1.971, "bader_charge_e": -2.21}}, "moment_muB": 48.0}, "r²SCAN": {"a_A": 3.356, "c_A": 4.13}, "gap_eV": {"r²SCAN+rVV10": 0.23, "r²SCAN": 0.24, "HSE06": 1.61}, "last_filled_and_first_empty_levels'_shifts_from_the_wurtzite_phase_eV": {"HSE06": [-0.58, 0.29]}}, "rock salt": {"search": "PET-MAD relaxed 51 starts, of which 51 kept this phase, and r²SCAN+rVV10 refined 2.", "r²SCAN+rVV10": {"a_A": 4.085, "volume_per_cation_site_A3": 17.04, "by_element": {"Al": {"coordination": 6.0, "bond_A": 2.032, "bader_charge_e": 2.54}, "Cr": {"coordination": 6.0, "bond_A": 2.063, "bader_charge_e": 1.63}, "N": {"coordination": 6.0, "bond_A": 2.041, "bader_charge_e": -2.24}}, "moment_muB": 48.0}, "r²SCAN": {"a_A": 4.091}, "LDA": {"a_A": 4.023}, "gap_eV": {"r²SCAN+rVV10": 0.84, "r²SCAN": 0.88, "LDA": 0.46, "HSE06": 2.32}, "last_filled_and_first_empty_levels'_shifts_from_the_wurtzite_phase_eV": {"HSE06": [-1.26, 0.31]}}, "zinc blende": {"search": "PET-MAD relaxed 51 starts, of which 51 kept this phase, and r²SCAN+rVV10 refined 2.", "r²SCAN+rVV10": {"a_A": 4.404, "volume_per_cation_site_A3": 21.36, "by_element": {"Al": {"coordination": 4.0, "bond_A": 1.888, "bader_charge_e": 2.49}, "Cr": {"coordination": 4.0, "bond_A": 1.946, "bader_charge_e": 1.52}, "N": {"coordination": 4.0, "bond_A": 1.905, "bader_charge_e": -2.17}}, "moment_muB": 48.0}, "r²SCAN": {"a_A": 4.411}, "LDA": {"a_A": 4.346}, "gap_eV": {"r²SCAN+rVV10": 0.04, "r²SCAN": 0.05, "LDA": 0.0, "HSE06": 0.57}, "last_filled_and_first_empty_levels'_shifts_from_the_wurtzite_phase_eV": {"HSE06": [0.26, 0.08]}}}, "r²SCAN+rVV10_structure_of_the_wurtzite_phase": {"cell_A": [[9.529, 0.0, 0.0], [0.0, 11.003, 0.0], [0.0, 0.0, 9.768]], "fractional_positions": {"Al": "0.0007 0.0052 0.0054; 0.1606 0.2499 0.0045; 0.9996 0.1657 0.2554; 0.9951 0.0022 0.5037; 0.1608 0.2495 0.5003; 0.9970 0.1674 0.7519; 0.1586 0.4145 0.7548; 0.9989 0.6747 0.2584; 0.1645 0.9221 0.2500; 0.9943 0.4998 0.5026; 0.9988 0.6673 0.7434; 0.1640 0.9194 0.7510; 0.3331 0.1674 0.2549; 0.5008 0.4075 0.2604; 0.5031 0.2462 0.5043; 0.3345 0.4945 0.0031; 0.5023 0.7470 0.0042; 0.5034 0.9198 0.2538; 0.5137 0.7526 0.5010; 0.5043 0.9143 0.7473; 0.8369 0.2482 0.0065; 0.6670 0.1658 0.2507; 0.6710 0.0011 0.5038; 0.8326 0.2507 0.4990; 0.6752 0.1646 0.7515; 0.8311 0.4142 0.7539; 0.6617 0.4933 0.9997; 0.8340 0.9204 0.2521; 0.6691 0.5003 0.5011; 0.8332 0.7516 0.5026; 0.6690 0.6648 0.7559; 0.8360 0.9173 0.7521", "Cr": "0.1610 0.4199 0.2432; 0.9967 0.5081 0.9971; 0.1690 0.7513 0.0001; 0.1783 0.7507 0.4959; 0.3386 0.0034 0.9929; 0.4987 0.2425 0.9898; 0.3309 0.9931 0.4979; 0.3312 0.1706 0.7427; 0.4934 0.4175 0.7375; 0.3355 0.6639 0.2462; 0.3228 0.5048 0.4937; 0.3334 0.6644 0.7477; 0.6656 0.9991 0.9941; 0.8357 0.4198 0.2418; 0.8366 0.7495 0.9982; 0.6674 0.6622 0.2415", "N": "0.9989 0.0025 0.1965; 0.1658 0.2422 0.1962; 0.9963 0.1655 0.4470; 0.1509 0.4120 0.4417; 0.9986 0.0018 0.6972; 0.1523 0.2545 0.6930; 0.9989 0.1684 0.9452; 0.1693 0.4136 0.9493; 0.9980 0.5138 0.1936; 0.1610 0.7576 0.2002; 0.9934 0.6646 0.4500; 0.1534 0.9213 0.4440; 0.9959 0.5002 0.7008; 0.1612 0.7539 0.6978; 0.0039 0.6721 0.9414; 0.1629 0.9228 0.9463; 0.3351 0.0012 0.2009; 0.5002 0.2455 0.1953; 0.3323 0.1736 0.4510; 0.5065 0.4115 0.4546; 0.3352 0.9924 0.7008; 0.5122 0.2427 0.6996; 0.3223 0.1708 0.9403; 0.4968 0.4158 0.9393; 0.3418 0.4891 0.1984; 0.5036 0.7586 0.1959; 0.3517 0.6726 0.4435; 0.5158 0.9153 0.4463; 0.3199 0.4986 0.6906; 0.5117 0.7505 0.6950; 0.3398 0.6616 0.9536; 0.5039 0.9087 0.9434; 0.6682 0.0010 0.1931; 0.8344 0.2430 0.1976; 0.6679 0.1650 0.4455; 0.8317 0.4158 0.4446; 0.6705 0.9995 0.6996; 0.8336 0.2505 0.6941; 0.6778 0.1649 0.9458; 0.8262 0.4104 0.9493; 0.6581 0.4903 0.1950; 0.8381 0.7568 0.1960; 0.6723 0.6649 0.4436; 0.8333 0.9172 0.4469; 0.6753 0.5036 0.6954; 0.8328 0.7517 0.7004; 0.6618 0.6593 0.9515; 0.8382 0.9229 0.9464"}}, "notes_on_the_results": {"doubts": ["In r²SCAN+rVV10 the wurtzite phase has almost no gap, for which these k-points are few.", "In LDA, the layered phase didn't settle, so it has no value there.", "In the layered phase our DFT code warned of lower_energy_magnetic_state.", "The cell's net moment differs between the layered phase and the wurtzite phase, at 45 against 48 μB in PBEsol, so the energy between them includes a change of spins.", "In the r²SCAN+rVV10 relaxation's own k-point and electronic state, the layered phase lies at 18.9 meV per formula unit, and not 22.2.", "The search for electronic states lowered the rock salt phase by 2.98 eV a cell in PBEsol and 1.19 eV a cell in LDA. The lower energy is used, but the atoms weren't relaxed again in that state.", "In the rock salt phase our DFT code warned of changed_order, lost_moment, lower_energy_magnetic_state and unconfirmed_state.", "The cell's net moment differs between the rock salt phase and the wurtzite phase, at 0 against 48 μB in PBEsol and 2 against 40 μB in LDA, so the energy between them includes a change of spins.", "In PBEsol and LDA the rock salt phase and the wurtzite phase ended in unlike magnetic orders, so the energy between them can be far from that within either order.", "In the r²SCAN+rVV10 relaxation's own k-point and electronic state, the rock salt phase lies at -137.1 meV per formula unit, and not -132.1.", "In the zinc blende phase our DFT code warned of lower_energy_magnetic_state.", "The cell's net moment differs between the zinc blende phase and the wurtzite phase, at 40 against 48 μB in PBEsol and 35 against 40 μB in LDA, so the energy between them includes a change of spins.", "In r²SCAN+rVV10 the zinc blende phase has almost no gap, for which these k-points are few."]}, "run_times": ["one phase's search with PET-MAD, and its r²SCAN+rVV10 relaxations in our DFT code, 3 runs (96 atoms): 185 to 1,381 s each on 4 vCPUs (AMD EPYC).", "one phase's search with PET-MAD, and its r²SCAN+rVV10 relaxations in our DFT code, 3 runs (96 atoms): 132 to 938 s each on 8 vCPUs (AMD EPYC).", "one route's r²SCAN+rVV10 relaxations and elastic bands in our DFT code, with starts and steps from PET-MAD (96 atoms): 7,395 s on 4 vCPUs (AMD EPYC).", "r²SCAN+rVV10 single points in our DFT code, with a search for lower electronic states and Bader charges (96 atoms): 582 s on 16 vCPUs (AMD EPYC).", "the phases, bands and saddle relaxed again in r²SCAN, in our DFT code, with steps from PET-MAD (96 atoms): 1,683 s on 8 vCPUs (AMD EPYC).", "r²SCAN single points in our DFT code, with a search for lower electronic states (96 atoms): 762 s on 16 vCPUs (AMD EPYC).", "the phases, bands and saddle relaxed again in PBEsol, in our DFT code, with steps from PET-MAD (96 atoms): 3,099 s on 8 vCPUs (AMD EPYC).", "PBEsol single points in our DFT code, with a search for lower electronic states (96 atoms): 704 s on 16 vCPUs (AMD EPYC).", "the phases, bands and saddle relaxed again in LDA, in our DFT code, with steps from PET-MAD (96 atoms): 12,606 s on 8 vCPUs (AMD EPYC).", "LDA single points in our DFT code, with a search for lower electronic states (96 atoms): 708 s on 16 vCPUs (AMD EPYC).", "HSE06 single points in our DFT code, with a search for lower electronic states (96 atoms): 206 s on one H200.", "HSE06 single points in our DFT code, with a search for lower electronic states (96 atoms): 405 s on one H100."]}